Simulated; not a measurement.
{"series": "H on the dangling bonds in a stack of SiO₂ on Si₃N₄ (model 2)", "what_changes": "the site", "about": "These values are gathered from the members' own records, and the series may have further members that aren't given here. A pair of members is compared in the methods that have both. The methods disagree on it if two put it in opposite orders, each by more than any stated margin, and it's otherwise too close to tell if one is within that margin. Signs are counted likewise. A percentage is null where the mean size is within the margin. Agreement between methods doesn't show that they're right.", "quantities": [{"quantity": "the binding energy against the free atoms or radicals, in eV, with the Fermi level at mid-gap in amorphous Si₃N₄", "methods_and_checks": ["Plane-wave PAW DFT, with waves that fade out about a cutoff of 510 eV and end at 561, the one k-point (¼, ¼, ¼) and 0.01 eV of Gaussian smearing. The meta-GGA r²SCAN and the screened hybrid HSE06 each relaxed all the atoms, at a fixed lattice. The learned potential PET-MAD proposed the forms. Each defect is in its lowest held charge, and a group such as OH is whole unless a note says otherwise. A layer's band edges are calculated apart, in the same functional on a k-mesh, and lined up by the potential at its inner atoms. They are the bulk material's, and lack a thin layer's confinement, though a monolayer's are those of the lone sheet. A crystal's have r²SCAN's shift from spin–orbit coupling, which nothing else has, and a glass's lie in the tails of its bands. Against 10 measured activation energies of H₂'s reaction with dangling bonds and of the H's loss, with zero-point terms, HSE06 was 0.35 eV off on average (16% of their size). That missed our marks, but beat predicting no change between like cases. The others' mean misses were: HISS 0.36 eV (17%), r²SCAN 0.39 eV (18%). At the Si and Ge of a channel, its barriers counted from H₂ in the gas were on average 0.33 eV too low (21%), and its energies to free an H atom 0.48 eV too high (18%). Some of the measured barriers count from H₂ dissolved in the oxide, which could move that first error by 0.1 eV (6%) either way. Those are all in Si, SiGe, SiC or SiO₂, and no other material's, passivant's or step's energy was checked. r²SCAN's anharmonic X–H stretches were on average 2.6% from 12 measured ones, some of them on free surfaces. That failed our check, as it did no better between like cases than predicting no change. Against 10 measured levels of dangling bonds at Si and SiC under SiO₂, HSE06 was 0.58 eV off on average (28% of the gap). That failed our check, as it did no better between like cases than predicting no change. On Si its +1/0 levels were on average 0.31 eV too low (28%), and its 0/−1 levels 0.13 eV too high (12%). On SiC those of a C adatom over a second-layer C, which may not be the measured centre, were 2.01 eV too high (62%). Against 46 measured levels of main-group defects in bulk crystals, placed in the middle of such stacks' channels, HSE06 gave a value for 43, and was 0.13 eV off on average (7% of the gap). That missed our marks, but beat predicting no change between like cases. Against 24 measured levels of transition metals placed likewise, HSE06 was 0.18 eV off on average (13% of the gap). That passed our check. Against 9 measured levels in insulators, which are less surely assigned, HSE06 gave a value for 7, and was 0.54 eV off on average (8% of the insulator's calculated gap), mostly too low. That missed our marks, but beat predicting no change between like cases. Against 36 measured valence offsets at insulators, HSE06 was 0.73 eV off on average (36% of their size), mostly too low. That missed our marks, but beat predicting no change between like cases. HSE06's isotropic hyperfine couplings were a median of 22% from 9 measured ones. That missed our marks, but beat predicting no change between like cases. For SiO₂ on Si₃N₄ (model 2), the HSE06 barrier for holes from amorphous Si₃N₄ into amorphous SiO₂, as a mean over its interfaces, is 0.03 eV (1%) over one laboratory's measurement. At the nitride's K centre (a dangling bond on Si with three N behind it), HSE06 had the neutral's spin on that Si, as measured, at 6 of 6 sites, and the measured negative U at 2 of 6 sites (with no value at 1). The mean of its two levels was 1.22 eV too low (27% of the gap). This is no independent check. "], "members": [{"member": "a dangling bond on N, backed by two Si, at H69, 1.2 Å into the amorphous Si₃N₄ from interface 2, Si₃N₄ under SiO₂", "note": "At mid-gap HSE06 has the charge −1 when bare, and 0 with the passivant.", "HSE06": 4.38, "HISS": 4.67, "r²SCAN": 4.18}, {"member": "a dangling bond on N, backed by two Si, at H71, 5.1 Å into the amorphous Si₃N₄ from interface 1, Si₃N₄ under SiO₂", "note": "At mid-gap HSE06 has the charge −1 when bare, and 0 with the passivant.", "HSE06": 3.77, "HISS": 4.01, "r²SCAN": 3.59}, {"member": "a dangling bond on N, backed by two Si, at H81, 1.6 Å into the amorphous Si₃N₄ from interface 2, Si₃N₄ under SiO₂", "note": "At mid-gap HSE06 has the charge −1 when bare, and 0 with the passivant. ", "HSE06": 3.8, "HISS": 4.0, "r²SCAN": 3.57}, {"member": "a dangling bond on N, backed by two Si, at H87, 2.9 Å into the amorphous Si₃N₄ from interface 2, Si₃N₄ under SiO₂", "note": "At mid-gap HSE06 has the charge −1 when bare, and 0 with the passivant.", "HSE06": 4.02, "HISS": 4.25, "r²SCAN": 3.81}, {"member": "a dangling bond on N, backed by two Si, at H93, 0.9 Å into the amorphous Si₃N₄ from interface 2, Si₃N₄ under SiO₂", "note": "At mid-gap HSE06 has the charge −1 when bare, and 0 with the passivant. Bare: In HSE06's charge +1 every held start rebonded, so that the defect left the site at which it was made, or spread into the glass. A level to a charge that stayed includes that rearrangement, which needn't be undone when the carrier returns. Bare: In charge −1 the atoms ended in different forms in HSE06 and r²SCAN, so part of their difference is one of structure.", "HSE06": 3.66, "HISS": 3.89, "r²SCAN": 3.51}, {"member": "a dangling bond on N, backed by two Si, at H95, 2.7 Å into the amorphous Si₃N₄ from interface 2, Si₃N₄ under SiO₂", "note": "At mid-gap HSE06 has the charge −1 when bare, and 0 with the passivant. Bare: In HSE06's charge −1 every held start rebonded, so that the defect left the site at which it was made, or spread into the glass. A level to a charge that stayed includes that rearrangement, which needn't be undone when the carrier returns. ", "HSE06": 3.02, "HISS": 3.2, "r²SCAN": 2.79}, {"member": "a dangling bond on Si, backed by three N, at H101, 2.3 Å into the amorphous Si₃N₄ from interface 1, Si₃N₄ under SiO₂", "HSE06": 4.05, "HISS": 4.13, "r²SCAN": 4.06}, {"member": "a dangling bond on Si, backed by three N, at H97, 5.4 Å into the amorphous Si₃N₄ from interface 1, Si₃N₄ under SiO₂", "note": "At mid-gap HSE06 has the charge −1 when bare, and 0 with the passivant. Bare: In HSE06's charge −1 every held start rebonded, so that the defect left the site at which it was made, or spread into the glass. A level to a charge that stayed includes that rearrangement, which needn't be undone when the carrier returns.", "HSE06": 2.89, "HISS": 3.1, "r²SCAN": 2.7}, {"member": "a dangling bond on Si, backed by three N, at H99, 2.4 Å into the amorphous Si₃N₄ from interface 2, Si₃N₄ under SiO₂", "HSE06": 4.07, "HISS": 4.14, "r²SCAN": 4.08}], "agreement": {"margin": 0.05, "all methods": {"on_each_member's_sign": {"agree": 9, "disagree": 0}, "on_each_pair's_order": {"agree": 32, "disagree": 2, "too_close_to_tell": 2}}, "HISS against HSE06": {"on_each_member's_sign": {"agree": 9, "disagree": 0}, "on_each_pair's_order": {"agree": 32, "disagree": 0, "too_close_to_tell": 4}, "mean_difference": 0.192, "mean_absolute_difference_as_percent_of_the_mean_size": 5.1, "mean_absolute_difference_in_changes_between_members_as_percent_of_their_mean_size": 14.7}, "r²SCAN against HSE06": {"on_each_member's_sign": {"agree": 9, "disagree": 0}, "on_each_pair's_order": {"agree": 32, "disagree": 0, "too_close_to_tell": 4}, "mean_difference": -0.152, "mean_absolute_difference_as_percent_of_the_mean_size": 4.2, "mean_absolute_difference_in_changes_between_members_as_percent_of_their_mean_size": 17.9}}}, {"quantity": "the energy that passivation takes up, in eV, with atoms exchanged with their elements and the Fermi level at mid-gap in amorphous Si₃N₄", "methods_and_checks": ["Plane-wave PAW DFT, with waves that fade out about a cutoff of 510 eV and end at 561, the one k-point (¼, ¼, ¼) and 0.01 eV of Gaussian smearing. The meta-GGA r²SCAN and the screened hybrid HSE06 each relaxed all the atoms, at a fixed lattice. The learned potential PET-MAD proposed the forms. Each defect is in its lowest held charge, and a group such as OH is whole unless a note says otherwise. A layer's band edges are calculated apart, in the same functional on a k-mesh, and lined up by the potential at its inner atoms. They are the bulk material's, and lack a thin layer's confinement, though a monolayer's are those of the lone sheet. A crystal's have r²SCAN's shift from spin–orbit coupling, which nothing else has, and a glass's lie in the tails of its bands. Against 10 measured activation energies of H₂'s reaction with dangling bonds and of the H's loss, with zero-point terms, HSE06 was 0.35 eV off on average (16% of their size). That missed our marks, but beat predicting no change between like cases. The others' mean misses were: HISS 0.36 eV (17%), r²SCAN 0.39 eV (18%). At the Si and Ge of a channel, its barriers counted from H₂ in the gas were on average 0.33 eV too low (21%), and its energies to free an H atom 0.48 eV too high (18%). Some of the measured barriers count from H₂ dissolved in the oxide, which could move that first error by 0.1 eV (6%) either way. Those are all in Si, SiGe, SiC or SiO₂, and no other material's, passivant's or step's energy was checked. r²SCAN's anharmonic X–H stretches were on average 2.6% from 12 measured ones, some of them on free surfaces. That failed our check, as it did no better between like cases than predicting no change. Against 10 measured levels of dangling bonds at Si and SiC under SiO₂, HSE06 was 0.58 eV off on average (28% of the gap). That failed our check, as it did no better between like cases than predicting no change. On Si its +1/0 levels were on average 0.31 eV too low (28%), and its 0/−1 levels 0.13 eV too high (12%). On SiC those of a C adatom over a second-layer C, which may not be the measured centre, were 2.01 eV too high (62%). Against 46 measured levels of main-group defects in bulk crystals, placed in the middle of such stacks' channels, HSE06 gave a value for 43, and was 0.13 eV off on average (7% of the gap). That missed our marks, but beat predicting no change between like cases. Against 24 measured levels of transition metals placed likewise, HSE06 was 0.18 eV off on average (13% of the gap). That passed our check. Against 9 measured levels in insulators, which are less surely assigned, HSE06 gave a value for 7, and was 0.54 eV off on average (8% of the insulator's calculated gap), mostly too low. That missed our marks, but beat predicting no change between like cases. Against 36 measured valence offsets at insulators, HSE06 was 0.73 eV off on average (36% of their size), mostly too low. That missed our marks, but beat predicting no change between like cases. HSE06's isotropic hyperfine couplings were a median of 22% from 9 measured ones. That missed our marks, but beat predicting no change between like cases. For SiO₂ on Si₃N₄ (model 2), the HSE06 barrier for holes from amorphous Si₃N₄ into amorphous SiO₂, as a mean over its interfaces, is 0.03 eV (1%) over one laboratory's measurement. At the nitride's K centre (a dangling bond on Si with three N behind it), HSE06 had the neutral's spin on that Si, as measured, at 6 of 6 sites, and the measured negative U at 2 of 6 sites (with no value at 1). The mean of its two levels was 1.22 eV too low (27% of the gap). This is no independent check. "], "members": [{"member": "a dangling bond on N, backed by two Si, at H69, 1.2 Å into the amorphous Si₃N₄ from interface 2, Si₃N₄ under SiO₂", "note": "At mid-gap HSE06 has the charge −1 when bare, and 0 with the passivant.", "HSE06": -2.11, "HISS": -2.41, "r²SCAN": -1.85}, {"member": "a dangling bond on N, backed by two Si, at H71, 5.1 Å into the amorphous Si₃N₄ from interface 1, Si₃N₄ under SiO₂", "note": "At mid-gap HSE06 has the charge −1 when bare, and 0 with the passivant.", "HSE06": -1.5, "HISS": -1.74, "r²SCAN": -1.26}, {"member": "a dangling bond on N, backed by two Si, at H81, 1.6 Å into the amorphous Si₃N₄ from interface 2, Si₃N₄ under SiO₂", "note": "At mid-gap HSE06 has the charge −1 when bare, and 0 with the passivant. ", "HSE06": -1.54, "HISS": -1.73, "r²SCAN": -1.24}, {"member": "a dangling bond on N, backed by two Si, at H87, 2.9 Å into the amorphous Si₃N₄ from interface 2, Si₃N₄ under SiO₂", "note": "At mid-gap HSE06 has the charge −1 when bare, and 0 with the passivant.", "HSE06": -1.76, "HISS": -1.99, "r²SCAN": -1.48}, {"member": "a dangling bond on N, backed by two Si, at H93, 0.9 Å into the amorphous Si₃N₄ from interface 2, Si₃N₄ under SiO₂", "note": "At mid-gap HSE06 has the charge −1 when bare, and 0 with the passivant. Bare: In HSE06's charge +1 every held start rebonded, so that the defect left the site at which it was made, or spread into the glass. A level to a charge that stayed includes that rearrangement, which needn't be undone when the carrier returns. Bare: In charge −1 the atoms ended in different forms in HSE06 and r²SCAN, so part of their difference is one of structure.", "HSE06": -1.39, "HISS": -1.63, "r²SCAN": -1.17}, {"member": "a dangling bond on N, backed by two Si, at H95, 2.7 Å into the amorphous Si₃N₄ from interface 2, Si₃N₄ under SiO₂", "note": "At mid-gap HSE06 has the charge −1 when bare, and 0 with the passivant. Bare: In HSE06's charge −1 every held start rebonded, so that the defect left the site at which it was made, or spread into the glass. A level to a charge that stayed includes that rearrangement, which needn't be undone when the carrier returns. ", "HSE06": -0.75, "HISS": -0.94, "r²SCAN": -0.45}, {"member": "a dangling bond on Si, backed by three N, at H101, 2.3 Å into the amorphous Si₃N₄ from interface 1, Si₃N₄ under SiO₂", "HSE06": -1.78, "HISS": -1.87, "r²SCAN": -1.72}, {"member": "a dangling bond on Si, backed by three N, at H97, 5.4 Å into the amorphous Si₃N₄ from interface 1, Si₃N₄ under SiO₂", "note": "At mid-gap HSE06 has the charge −1 when bare, and 0 with the passivant. Bare: In HSE06's charge −1 every held start rebonded, so that the defect left the site at which it was made, or spread into the glass. A level to a charge that stayed includes that rearrangement, which needn't be undone when the carrier returns.", "HSE06": -0.62, "HISS": -0.84, "r²SCAN": -0.37}, {"member": "a dangling bond on Si, backed by three N, at H99, 2.4 Å into the amorphous Si₃N₄ from interface 2, Si₃N₄ under SiO₂", "HSE06": -1.81, "HISS": -1.88, "r²SCAN": -1.75}], "agreement": {"margin": 0.05, "all methods": {"on_each_member's_sign": {"agree": 9, "disagree": 0}, "on_each_pair's_order": {"agree": 32, "disagree": 2, "too_close_to_tell": 2}}, "HISS against HSE06": {"on_each_member's_sign": {"agree": 9, "disagree": 0}, "on_each_pair's_order": {"agree": 32, "disagree": 0, "too_close_to_tell": 4}, "mean_difference": -0.197, "mean_absolute_difference_as_percent_of_the_mean_size": 13.3, "mean_absolute_difference_in_changes_between_members_as_percent_of_their_mean_size": 14.8}, "r²SCAN against HSE06": {"on_each_member's_sign": {"agree": 9, "disagree": 0}, "on_each_pair's_order": {"agree": 32, "disagree": 0, "too_close_to_tell": 4}, "mean_difference": 0.219, "mean_absolute_difference_as_percent_of_the_mean_size": 14.9, "mean_absolute_difference_in_changes_between_members_as_percent_of_their_mean_size": 17.9}}}]}